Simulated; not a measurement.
{"series": "Selective deposition: a molecule's loss from a layer of MeSH [methanethiol] on bare Cu(111), by each co-reactant", "what_changes": "the co-reactant", "about": "These values are gathered from the members' own records, and the series may have further members that aren't given here. A pair of members is compared in the methods that have both. The methods disagree on it if two put it in opposite orders, each by more than any stated margin, and it's otherwise too close to tell if one is within that margin. Signs are counted likewise. A percentage is null where the mean size is within the margin. Agreement between methods doesn't show that they're right.", "quantities": [{"quantity": "the energy of the fastest reaction's top, from the reactants, in eV", "methods_and_checks": ["Each member is the first loss from one small, full layer, of a molecule from its better-held half (or of the nearest pairs, for a disulfide). A molecule's going back as it came is left out of the losses by heat. Which sorts were searched depends on what lies near those molecules, such as a proton of the face's, so a difference between members may be their packings' doing. A lower path, or another reaction altogether, may exist. Plane-wave PAW DFT on slabs in the DFT code. Learned potentials proposed the structures, r²SCAN+rVV10 converged them, and any other method is a single point on those. Energies have no zero-point terms. The fastest of the searched reactions is taken for each member, by transition-state theory at 250 °C and 10 Pa, so its sort can change along the series. No rate can exceed the gas's collisions with a site. A star marks what is bound to the surface, and an amorphous face is one small patch, whose sites may not be typical. A product can fall back until its by-product leaves, or until a further step uses it up, which is assumed to take a second. An H atom that splits off an arriving molecule on a metal is assumed not to return. This method's transition states missed our check against measurements: r²SCAN+rVV10 put 18 of 19, mostly of small molecules on silicon and metals, lower against the gas than experiments do, and was off by 0.38 eV on average (76% of their mean size, or 3.7 decades in a rate at 250 °C), and rev-vdW-DF2 by 0.30 eV (59%). A second check judged r²SCAN+rVV10's mean errors by pass marks that we fixed beforehand. Its measurements are mostly of small molecules, and its desorptions mostly of weakly bound ones, near 200 K. The 55 free-energy barriers to desorption from metals were 22% off, mostly too high, which passes, but is no better than guessing one value for all (rev-vdW-DF2 was 30% off, mostly too low, and misses). Without Au and Ag r²SCAN+rVV10's error is 32%, which would miss. The 31 on bare oxides and graphite were 18% off, which passes (rev-vdW-DF2 was 29% off, and misses). The 20 prefactors of desorption were 1.5 decades off, mostly too high, which only just passes, but is no better than guessing one value for all. The 16 free-energy barriers to a first reaction on metals were 26% off, mostly too low, which misses (rev-vdW-DF2 was 26% off, mostly too low, and misses). The 14 free-energy barriers to a layer's decomposition on metals were 51% off, mostly too high, which misses, and is no better than guessing one value for all (rev-vdW-DF2 was 50% off, and misses). The worst was four times too high, in a perfect layer that left its fragments no free site, and 3 more layers gave no value. The 10 chances that a precursor reacts at a collision were 4.2 decades off, too high in 8, which misses, and is no better than guessing one value for all (rev-vdW-DF2 was 4.0 decades off, too high in 8, and misses). About half of those references are our estimates from the dose that saturates a face, whereas the calculation is for its best site. The 12 chances that H₂ or CH₄ reacts at a collision with a metal were 1.6 decades off, too high in 12, which passes (rev-vdW-DF2 was 1.0 decades off, too high in 10, and passes). The 43 full layers' densities were 27% off, which misses. On metals the outcome was right for 42 of 43 molecules that react on heating, and 18 of 27 that leave whole, which misses. Another 5 of its slowest cases hadn't ended. No rate was checked for a precursor of Mo, Ru or Hf, on a native oxide, or for any precursor on a layer. These are calculated steps on ideal slabs, and no forecast of whether or where a film grows, even where the methods agree. A rule that we built on such steps called 22 of 50 published cases of selective deposition rightly (44%), where always saying “no selectivity” gets 25."], "members": [{"member": "H₂ [hydrogen]", "note": "CH₃S* + H₂ → MeSH + H*. A stretch of its way has no located saddle, and a higher one may lie there. In r²SCAN+rVV10 its products lie 0.21 eV above that top, which can matter more to its rate. Its cell is the wider one. ", "r²SCAN+rVV10": 0.95, "rev-vdW-DF2": 0.97, "optB88-vdW": 1.01}, {"member": "H₂O [water]", "note": "CH₃S* + H₂O → MeSH + OH*. Another proposed path, which might be lower, came to nothing in DFT. A stretch of its way has no located saddle, and a higher one may lie there. In r²SCAN+rVV10 its products lie 0.43 eV above that top, which can matter more to its rate. Its cell is the wider one. ", "r²SCAN+rVV10": 0.62, "rev-vdW-DF2": 0.69, "optB88-vdW": 0.62}], "agreement": {"margin": 0.03, "all methods": {"on_each_member's_sign": {"agree": 2, "disagree": 0}, "on_each_pair's_order": {"agree": 1, "disagree": 0}}, "rev-vdW-DF2 against r²SCAN+rVV10": {"on_each_member's_sign": {"agree": 2, "disagree": 0}, "on_each_pair's_order": {"agree": 1, "disagree": 0}, "mean_difference": 0.045, "mean_absolute_difference_as_percent_of_the_mean_size": 5.7, "mean_absolute_difference_in_changes_between_members_as_percent_of_their_mean_size": 15.2}, "optB88-vdW against r²SCAN+rVV10": {"on_each_member's_sign": {"agree": 2, "disagree": 0}, "on_each_pair's_order": {"agree": 1, "disagree": 0}, "mean_difference": 0.03, "mean_absolute_difference_as_percent_of_the_mean_size": 3.8, "mean_absolute_difference_in_changes_between_members_as_percent_of_their_mean_size": 18.2}}}, {"quantity": "the fastest reaction's barrier from the bound molecule, in eV", "methods_and_checks": ["Each member is the first loss from one small, full layer, of a molecule from its better-held half (or of the nearest pairs, for a disulfide). A molecule's going back as it came is left out of the losses by heat. Which sorts were searched depends on what lies near those molecules, such as a proton of the face's, so a difference between members may be their packings' doing. A lower path, or another reaction altogether, may exist. Plane-wave PAW DFT on slabs in the DFT code. Learned potentials proposed the structures, r²SCAN+rVV10 converged them, and any other method is a single point on those. Energies have no zero-point terms. The fastest of the searched reactions is taken for each member, by transition-state theory at 250 °C and 10 Pa, so its sort can change along the series. No rate can exceed the gas's collisions with a site. A star marks what is bound to the surface, and an amorphous face is one small patch, whose sites may not be typical. A product can fall back until its by-product leaves, or until a further step uses it up, which is assumed to take a second. An H atom that splits off an arriving molecule on a metal is assumed not to return. This method's transition states missed our check against measurements: r²SCAN+rVV10 put 18 of 19, mostly of small molecules on silicon and metals, lower against the gas than experiments do, and was off by 0.38 eV on average (76% of their mean size, or 3.7 decades in a rate at 250 °C), and rev-vdW-DF2 by 0.30 eV (59%). A second check judged r²SCAN+rVV10's mean errors by pass marks that we fixed beforehand. Its measurements are mostly of small molecules, and its desorptions mostly of weakly bound ones, near 200 K. The 55 free-energy barriers to desorption from metals were 22% off, mostly too high, which passes, but is no better than guessing one value for all (rev-vdW-DF2 was 30% off, mostly too low, and misses). Without Au and Ag r²SCAN+rVV10's error is 32%, which would miss. The 31 on bare oxides and graphite were 18% off, which passes (rev-vdW-DF2 was 29% off, and misses). The 20 prefactors of desorption were 1.5 decades off, mostly too high, which only just passes, but is no better than guessing one value for all. The 16 free-energy barriers to a first reaction on metals were 26% off, mostly too low, which misses (rev-vdW-DF2 was 26% off, mostly too low, and misses). The 14 free-energy barriers to a layer's decomposition on metals were 51% off, mostly too high, which misses, and is no better than guessing one value for all (rev-vdW-DF2 was 50% off, and misses). The worst was four times too high, in a perfect layer that left its fragments no free site, and 3 more layers gave no value. The 10 chances that a precursor reacts at a collision were 4.2 decades off, too high in 8, which misses, and is no better than guessing one value for all (rev-vdW-DF2 was 4.0 decades off, too high in 8, and misses). About half of those references are our estimates from the dose that saturates a face, whereas the calculation is for its best site. The 12 chances that H₂ or CH₄ reacts at a collision with a metal were 1.6 decades off, too high in 12, which passes (rev-vdW-DF2 was 1.0 decades off, too high in 10, and passes). The 43 full layers' densities were 27% off, which misses. On metals the outcome was right for 42 of 43 molecules that react on heating, and 18 of 27 that leave whole, which misses. Another 5 of its slowest cases hadn't ended. No rate was checked for a precursor of Mo, Ru or Hf, on a native oxide, or for any precursor on a layer. These are calculated steps on ideal slabs, and no forecast of whether or where a film grows, even where the methods agree. A rule that we built on such steps called 22 of 50 published cases of selective deposition rightly (44%), where always saying “no selectivity” gets 25."], "members": [{"member": "H₂ [hydrogen]", "note": "CH₃S* + H₂ → MeSH + H*. A stretch of its way has no located saddle, and a higher one may lie there. In r²SCAN+rVV10 its products lie 0.21 eV above that top, which can matter more to its rate. Its cell is the wider one. ", "r²SCAN+rVV10": 1.0, "rev-vdW-DF2": 1.02, "optB88-vdW": 1.08}, {"member": "H₂O [water]", "note": "CH₃S* + H₂O → MeSH + OH*. Another proposed path, which might be lower, came to nothing in DFT. A stretch of its way has no located saddle, and a higher one may lie there. In r²SCAN+rVV10 its products lie 0.43 eV above that top, which can matter more to its rate. Its cell is the wider one. ", "r²SCAN+rVV10": 0.93, "rev-vdW-DF2": 0.94, "optB88-vdW": 0.89}], "agreement": {"margin": 0.03, "all methods": {"on_each_member's_sign": {"agree": 2, "disagree": 0}, "on_each_pair's_order": {"agree": 1, "disagree": 0}}, "rev-vdW-DF2 against r²SCAN+rVV10": {"on_each_member's_sign": {"agree": 2, "disagree": 0}, "on_each_pair's_order": {"agree": 1, "disagree": 0}, "mean_difference": 0.015, "mean_absolute_difference_as_percent_of_the_mean_size": 1.6, "mean_absolute_difference_in_changes_between_members_as_percent_of_their_mean_size": 14.3}, "optB88-vdW against r²SCAN+rVV10": {"on_each_member's_sign": {"agree": 2, "disagree": 0}, "on_each_pair's_order": {"agree": 1, "disagree": 0}, "mean_difference": 0.02, "mean_absolute_difference_as_percent_of_the_mean_size": 6.2, "mean_absolute_difference_in_changes_between_members_as_percent_of_their_mean_size": 171.4}}}, {"quantity": "the fastest reaction's effective free-energy barrier G at 250 °C and 10 Pa, in eV, such that its rate for a site is (kT/h) exp(−G/kT)", "methods_and_checks": ["Each member is the first loss from one small, full layer, of a molecule from its better-held half (or of the nearest pairs, for a disulfide). A molecule's going back as it came is left out of the losses by heat. Which sorts were searched depends on what lies near those molecules, such as a proton of the face's, so a difference between members may be their packings' doing. A lower path, or another reaction altogether, may exist. Plane-wave PAW DFT on slabs in the DFT code. Learned potentials proposed the structures, r²SCAN+rVV10 converged them, and any other method is a single point on those. Energies have no zero-point terms. The fastest of the searched reactions is taken for each member, by transition-state theory at 250 °C and 10 Pa, so its sort can change along the series. No rate can exceed the gas's collisions with a site. A star marks what is bound to the surface, and an amorphous face is one small patch, whose sites may not be typical. A product can fall back until its by-product leaves, or until a further step uses it up, which is assumed to take a second. An H atom that splits off an arriving molecule on a metal is assumed not to return. This method's transition states missed our check against measurements: r²SCAN+rVV10 put 18 of 19, mostly of small molecules on silicon and metals, lower against the gas than experiments do, and was off by 0.38 eV on average (76% of their mean size, or 3.7 decades in a rate at 250 °C), and rev-vdW-DF2 by 0.30 eV (59%). A second check judged r²SCAN+rVV10's mean errors by pass marks that we fixed beforehand. Its measurements are mostly of small molecules, and its desorptions mostly of weakly bound ones, near 200 K. The 55 free-energy barriers to desorption from metals were 22% off, mostly too high, which passes, but is no better than guessing one value for all (rev-vdW-DF2 was 30% off, mostly too low, and misses). Without Au and Ag r²SCAN+rVV10's error is 32%, which would miss. The 31 on bare oxides and graphite were 18% off, which passes (rev-vdW-DF2 was 29% off, and misses). The 20 prefactors of desorption were 1.5 decades off, mostly too high, which only just passes, but is no better than guessing one value for all. The 16 free-energy barriers to a first reaction on metals were 26% off, mostly too low, which misses (rev-vdW-DF2 was 26% off, mostly too low, and misses). The 14 free-energy barriers to a layer's decomposition on metals were 51% off, mostly too high, which misses, and is no better than guessing one value for all (rev-vdW-DF2 was 50% off, and misses). The worst was four times too high, in a perfect layer that left its fragments no free site, and 3 more layers gave no value. The 10 chances that a precursor reacts at a collision were 4.2 decades off, too high in 8, which misses, and is no better than guessing one value for all (rev-vdW-DF2 was 4.0 decades off, too high in 8, and misses). About half of those references are our estimates from the dose that saturates a face, whereas the calculation is for its best site. The 12 chances that H₂ or CH₄ reacts at a collision with a metal were 1.6 decades off, too high in 12, which passes (rev-vdW-DF2 was 1.0 decades off, too high in 10, and passes). The 43 full layers' densities were 27% off, which misses. On metals the outcome was right for 42 of 43 molecules that react on heating, and 18 of 27 that leave whole, which misses. Another 5 of its slowest cases hadn't ended. No rate was checked for a precursor of Mo, Ru or Hf, on a native oxide, or for any precursor on a layer. These are calculated steps on ideal slabs, and no forecast of whether or where a film grows, even where the methods agree. A rule that we built on such steps called 22 of 50 published cases of selective deposition rightly (44%), where always saying “no selectivity” gets 25."], "members": [{"member": "H₂ [hydrogen]", "note": "CH₃S* + H₂ → MeSH + H*. A stretch of its way has no located saddle, and a higher one may lie there. In r²SCAN+rVV10 its products lie 0.21 eV above that top, which can matter more to its rate. In r²SCAN+rVV10 that rate is 10^-6.1 s⁻¹. Its cell is the wider one. ", "r²SCAN+rVV10": 1.99, "rev-vdW-DF2": 2.0, "optB88-vdW": 2.05}, {"member": "H₂O [water]", "note": "CH₃S* + H₂O → MeSH + OH*. Another proposed path, which might be lower, came to nothing in DFT. A stretch of its way has no located saddle, and a higher one may lie there. In r²SCAN+rVV10 its products lie 0.43 eV above that top, which can matter more to its rate. In r²SCAN+rVV10 that rate is 10^-5.0 s⁻¹. Its cell is the wider one. ", "r²SCAN+rVV10": 1.88, "rev-vdW-DF2": 1.95, "optB88-vdW": 1.87}], "agreement": {"margin": 0.05, "all methods": {"on_each_member's_sign": {"agree": 2, "disagree": 0}, "on_each_pair's_order": {"agree": 0, "disagree": 0, "too_close_to_tell": 1}}, "rev-vdW-DF2 against r²SCAN+rVV10": {"on_each_member's_sign": {"agree": 2, "disagree": 0}, "on_each_pair's_order": {"agree": 0, "disagree": 0, "too_close_to_tell": 1}, "mean_difference": 0.04, "mean_absolute_difference_as_percent_of_the_mean_size": 2.1, "mean_absolute_difference_in_changes_between_members_as_percent_of_their_mean_size": 54.5}, "optB88-vdW against r²SCAN+rVV10": {"on_each_member's_sign": {"agree": 2, "disagree": 0}, "on_each_pair's_order": {"agree": 1, "disagree": 0}, "mean_difference": 0.025, "mean_absolute_difference_as_percent_of_the_mean_size": 1.8, "mean_absolute_difference_in_changes_between_members_as_percent_of_their_mean_size": 63.6}}}]}